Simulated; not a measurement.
{"formula": "MgZn7Se8", "space_group": "F-43m", "property": "quasiparticle band gap", "method": {"name": "G₀W₀ from r²SCAN, without phonons or spin–orbit coupling, but for the values that name the coupling", "program": "dft", "known_error": "In our tests on 44 semiconductors without heavy atoms, none an oxide, G₀W₀ from r²SCAN missed the measured band gap by 0.15 eV on average, and was more often too wide."}, "notes": ["Whether the gap is direct is left open, since the calculated cell is nearly 8 copies of a smaller one, whose bands it folds together.", "For the gap with spin–orbit coupling, each band edge is moved as the coupling moves it in r²SCAN.", "The DFT code gives the quasiparticle levels, and our own scripts extrapolate them in plane waves and k-points and interpolate them onto a denser mesh of k-points."], "values": {"band_gap_eV": 2.81, "gap_type": null, "least_direct_gap_eV": null, "numerical_error_eV": 0.05, "quasiparticle_weight_at_valence_top": 0.78, "quasiparticle_weight_at_conduction_bottom": 0.81, "gap_between_the_same_states_in_r²SCAN_eV": 1.96, "gap_between_the_same_states_with_bare_exchange_eV": 8.4, "band_gap_with_spin_orbit_eV": 2.69}, "structure": {"cell": {"a": 11.402}, "sites": [["Mg", "4a", 0, 0, 0], ["Zn", "4b", 0.5, 0.5, 0.5], ["Zn", "24g", 0, 0.25, 0.25], ["Se", "16e", 0.128, 0.128, 0.128], ["Se", "16e", 0.6251, 0.6251, 0.6251]], "relaxed_in": "r²SCAN", "starting_structure": "an ordered model of a disordered alloy, made by putting other elements into a structure from the Materials Project or the Crystallography Open Database and relaxing it with the learned potential PET-OMat"}, "ground_state": {"method": "r²SCAN", "program": "dft", "energy_above_hull_meV_per_atom": 9, "band_gap_eV": 1.95, "magnetic_order": "none"}, "notes_on_the_results": {"notes": ["On 32 k-points, with the screening and the empty bands cut off at 100 eV, G₀W₀'s gap is an unconverged 2.81 eV. Extrapolating the mesh, from 16 and 32 points, changes that by +0.01 eV. Extrapolating the basis, by runs with harder PAW files and cutoffs of up to 260 eV on a coarser mesh, and by a remainder that is fitted to higher cutoffs in small cells, changes it by −0.01 eV. The numerical error is about ±0.05 eV, mostly from the basis."]}, "run_times": {"this_property": ["G₀W₀@r²SCAN quasiparticle energies with their ground state, 5 runs (16 atoms): from 9 s (1 k-point, 953 bands, 100 eV screening cutoff) to 65 s (16 k-points, 953 bands, 100 eV screening cutoff) on 4 vCPUs (AMD EPYC), summing to 2.6 min.", "G₀W₀@r²SCAN quasiparticle energies with their ground state, 2 runs (16 atoms): 36 s (32 k-points, 953 bands, 100 eV screening cutoff) and 37 s (1 k-point, 3,667 bands, 260 eV screening cutoff) on 16 vCPUs (AMD EPYC).", "r²SCAN single point with band energies, 2 runs (16 atoms, 3×3×3 k-mesh, bands at 1 k-point): 11 to 12 s each on 4 vCPUs.", "r²SCAN+SOC single point with band energies (16 atoms, 3×3×3 k-mesh, with a search for the band edges over many further k-points): 11 s on 16 vCPUs (AMD EPYC).", "Together these used 34 vCPU-minutes."]}}